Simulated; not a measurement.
{"formula": "HfTi3Ru4", "space_group": "Pmmm", "property": "orbital make-up of the electronic states", "method": {"name": "r²SCAN, with Löwdin's projections of the states", "program": "our DFT code", "known_error": "In our tests on 61 crystals, our DFT code and VASP agreed within 0.05 eV on a centre and 1 point on a share nine times in ten, but another choice of orbitals often changes a share by 10 to 60% of itself, and typically moves a centre by 0.1 eV, or by 0.3 for an early metal's d and 0.7 for a metal's p."}, "notes": ["Our DFT code projects the states on free atoms' orbitals, made orthogonal by Löwdin's method, and our own script averages over energy, so counts and shares are approximate.", "A shell's centre is the mean energy of the middle 80% of its filled states, over all its element's atoms, and its marks are the means around their 10% and 90% points. Its count includes its share of the bonds, so a formally empty shell has one too.", "Energies are from the Fermi level, and states are counted down to −12 eV, or −17 for Hf 5d and Ti 3d. A shell may have gaps between its marks, so its centre is a mean and needn't be a level. Weight in a distant band can pull a mark far out, and the centre too.", "Densities of states are of both spins, and are converged to about 5%, except beside narrow peaks and in dips. Those at the Fermi level are averaged over about 0.1 eV, so beside a steep edge they take in its tail.", "The rest of the states lies in shells that aren't named, such as most elements' outer s, or in no orbital, as between the atoms. Most metals' empty p shells aren't projected on, so their neighbours' counts and shares take in part of that weight.", "These states are calculated without spin–orbit coupling, which would split Hf 5d."], "structure": {"cell": {"a": 3.113, "b": 4.405, "c": 8.784}, "sites": [["Hf", "1a", 0, 0, 0], ["Ti", "1c", 0, 0, 0.5], ["Ti", "2r", 0, 0.5, 0.2556], ["Ru", "1f", 0.5, 0.5, 0], ["Ru", "1h", 0.5, 0.5, 0.5], ["Ru", "2s", 0.5, 0, 0.2581]], "relaxed_in": "r²SCAN", "starting_structure": "a calculated one from the Alexandria database"}, "values": {"filled_shells": {"Hf 5d": {"electrons_per_atom": 3.0, "centre_eV": -3.21, "lower_mark_eV": -4.8, "upper_mark_eV": -1.2}, "Ti 3d": {"electrons_per_atom": 2.7, "centre_eV": -2.7, "lower_mark_eV": -4.5, "upper_mark_eV": -1.0}, "Ru 4d": {"electrons_per_atom": 7.4, "centre_eV": -2.99, "lower_mark_eV": -4.5, "upper_mark_eV": -1.5}}, "states_at_the_fermi_level_per_eV_per_atom": 0.23, "mean_states_per_eV_per_atom_in_ranges_from_the_fermi_level": {"−1.5 to 0 eV": 0.51, "−0.3 to 0 eV": 0.23, "0 to 0.3 eV": 0.23, "0 to 1.5 eV": 1.22}, "shares_at_the_fermi_level_percent": {"Ti 3d": 45, "Ru 4d": 25, "Hf 5d": 8, "the rest": 22}, "states_at_the_fermi_level_per_eV_per_atom_of_its_element": {"Hf 5d": 0.15, "Ti 3d": 0.27, "Ru 4d": 0.11}}, "ground_state": {"method": "r²SCAN", "program": "our DFT code", "energy_above_hull_meV_per_atom": 26, "magnetic_order": "none"}, "notes_on_the_results": {"notes": ["Within 1.5 eV of the Fermi level the density of states, per eV and atom and averaged over about 0.1 eV, is highest (2.27) at +1.00 eV. Within 1.5 eV of the Fermi level it is lowest (0.23) at −0.10 eV."]}, "run_times": {"this_property": ["Our DFT code, r²SCAN single point with density of states (8 atoms, 352 k-points, 2,520-point k-mesh for the density of states): 24 s on 16 vCPUs (AMD EPYC)."]}}